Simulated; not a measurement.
{"title": "SiCl₄(g) → SiCl₃* + Cl*, at an atom of a step's edge and a top atom bonded to it (bare Si and bare C) on otherwise H-covered 4H-SiC(000-1) with bilayer steps", "sort": "dissociative adsorption", "process": "epitaxy on 4H-SiC from the vapour, or its doping, pretreatment or contamination", "equation": "SiCl₄(g) → SiCl₃* + Cl*", "surface": "H-covered 4H-SiC(000-1) with bilayer steps: the face that ends in C, with a strip of the top bilayer, four zigzag chains wide, that runs along ⟨11-20⟩ and repeats every eight. The slab is two atomic layers thinner between the strips. The site is at the edge that ends in atoms with one dangling bond each. At the other edge, a top atom of Si is bonded to the lower terrace, and one of C bears two H. The terraces are far narrower than an off-axis wafer's, and only one of the polytype's two sorts of bilayer is on top. Each dangling bond bears H, except at the reacting site. The site is an atom of a step's edge and a top atom bonded to it (Si and C), which are bare. What it costs to uncover a site isn't counted. In the equation, * marks a group on the surface.", "molecules": ["silicon tetrachloride"], "series": [{"series": "dissociative adsorption, as the reaction changes (crystal: 4H-SiC; face: (000-1) with bilayer steps; cover of the other sites: H; at an atom of a step's edge and a top atom bonded to it (bare Si and bare C))", "what_changes": "the reaction", "here": "SiCl₄(g) → SiCl₃* + Cl*"}, {"series": "dissociative adsorption, as the site changes (reaction: SiCl₄(g) → SiCl₃* + Cl*; crystal: 4H-SiC; face: (000-1) with bilayer steps; cover of the other sites: H)", "what_changes": "the site", "here": "at an atom of a step's edge and a top atom bonded to it (bare Si and bare C)"}, {"series": "dissociative adsorption, as the face changes (reaction: SiCl₄(g) → SiCl₃* + Cl*; crystal: 4H-SiC; cover of the other sites: H; site: an atom of a step's edge and a top atom bonded to it)", "what_changes": "the face", "here": "(000-1) with bilayer steps, at an atom of a step's edge and a top atom bonded to it (bare Si and bare C)"}], "method": {"slab": "The slab has 6 atomic layers, and was built at the bulk's r²SCAN+rVV10 lattice constants. Its lowest two layers are held, as is the underside's ending of H. The top's reconstruction and cover were chosen, and weren't tested against others. For this record DFT relaxed all but the 96 held atoms of the slab's 230 (Si₈₀C₈₀H₇₀), in a periodic cell of 12.30 by 21.30 Å at 90° (2.62 nm²) that is 25 Å high.", "dft": "Plane-wave PAW DFT in our DFT code, with a cutoff of 510 eV (around which the plane waves fade out), the single k-point (0.25, 0.25), Gaussian smearing of 0.02 eV and a dipole correction. Each gas is one molecule in a box, at the same cutoff. Structures were converged on r²SCAN+rVV10's own forces, to 0.03 eV/Å unless a doubt says otherwise, by our optimiser, in which a learned potential only chooses the next point. Each energy is then a single point with a search for lower electronic states, magnetic ones included. The values in HSE06-D3(BJ), rev-vdW-DF2, RPBE and ωB97M-V are such single points on r²SCAN+rVV10's structures, and not those methods' own minima or saddles. RPBE has no dispersion term, so can put a state that dispersion binds, as it does a large adsorbed molecule, far too high.", "search": "Paths were searched with the potential PET-MAD (PET-MAD-S 1.6, learned from r²SCAN without spin), with D3(BJ) added. From 2 choices of reacting atoms it relaxed 95 poses with the bonds half made, tried to climb from 2 of them to saddles, and drove the bonds from 10 other starts, and found 6 paths, repeats included. The choices were of these sorts: SiCl₃ goes to the Si atom and Cl to the C atom; SiCl₃ goes to the C atom and Cl to the Si atom. 2 of the lowest paths were then tried in DFT. The record gives one that runs downhill from the gas if there is one, and otherwise the lowest, preferring those without side reactions. Each saddle has a negative curvature in DFT, and was followed down on both sides. A lower path, or another reaction altogether, may exist. Any barrier between the gas and the path's start wasn't searched for in DFT.", "zero_point_terms": "They are harmonic, from the vibrations of 15 atoms at and around the reacting bonds, with all the others held. Each is for r²SCAN+rVV10's own states, and needn't suit a method whose value is between others.", "warnings": "The optimiser's points go through the program's interface for dynamics, which can warn of a trajectory's energy whenever the search jumps to an unrelated structure. A real change of electronic state at a given structure shows against its single point, and is then listed as a doubt."}, "known_errors": ["This sort of step missed our check against measurements. Against 3 measured activation energies of hydrides' and HCl's sticking on Si(001) and Ge(001), with zero-point terms added and the lowest of our mechanisms for each, r²SCAN+rVV10 was off by 0.33 eV on average (98% of their mean size), and too low in each. On the same structures the error was 0.26 eV (77%) in HSE06-D3(BJ), 0.21 eV (62%) in rev-vdW-DF2, 0.19 eV (57%) in RPBE. An apparent activation energy of sticking is only a rough measure of the saddle's energy from the gas.", "In 94 random steps of this kind, a second search with two to four times the tries found a path more than 0.1 eV lower, or one with no barrier, in 6, where barriers averaged 1.0 eV. Six slower ones hadn't ended, and neither search can find a mechanism that wasn't among its routes.", "On our structures, mostly of non-metals, VASP's single points repeated 133 of r²SCAN+rVV10's barriers to 0.008 eV on average (1% of their mean size), and 159 reaction energies to 0.012 eV (1%). A finer k-mesh moved such values by under 0.01 eV on average (under 1%), and by 0.17 eV at most.", "Energies are electronic ones, extrapolated to no smearing, with no zero-point, thermal or entropy terms and no spin–orbit coupling. They hold for this slab and coverage, and the slab's size wasn't varied for this case."], "reacting_bonds": {"site_and_mechanism": "SiCl₃ goes to the C atom and Cl to the Si atom", "bonds_to_form": ["Si231–C2", "Cl232–Si19"], "bonds_to_break": ["Si231–Cl232"]}, "outcome": "One saddle was found on the path.", "values": [{"quantity": "barrier", "definition": "The energy of the saddle less that of the path's start.", "eV": {"r²SCAN+rVV10": 0.14, "HSE06-D3(BJ)": 0.07, "rev-vdW-DF2": 0.11, "RPBE": 0.37, "ωB97M-V": 0.11}, "agreement": "The slab's 4 methods with dispersion span 0.07 eV, or 50% of r²SCAN+rVV10's value.", "zero_point_term_to_add_eV": {"r²SCAN+rVV10": 0.0}}, {"quantity": "saddle's energy from the gas", "definition": "The energy of the saddle less that of the reactants apart. It's negative where the saddle lies below the gas's level.", "eV": {"r²SCAN+rVV10": -0.27, "HSE06-D3(BJ)": -0.5, "rev-vdW-DF2": -0.27, "RPBE": 0.61, "ωB97M-V": -0.41}, "agreement": "The slab's 4 methods with dispersion agree on the sign, and span 0.23 eV, or 85% of r²SCAN+rVV10's value. RPBE, without dispersion, has the opposite sign to r²SCAN+rVV10.", "zero_point_term_to_add_eV": {"r²SCAN+rVV10": 0.02}}, {"quantity": "reverse barrier", "definition": "The energy of the saddle less that of the path's end.", "eV": {"r²SCAN+rVV10": 3.07, "HSE06-D3(BJ)": 3.2, "rev-vdW-DF2": 2.92, "RPBE": 2.53, "ωB97M-V": 3.19}, "agreement": "The slab's 4 methods with dispersion span 0.28 eV, or 9% of r²SCAN+rVV10's value.", "zero_point_term_to_add_eV": {"r²SCAN+rVV10": -0.04}}, {"quantity": "largest rise", "definition": "Each method's own largest rise from one state to a later one, between the reactants and the products, among the states that it calculated. In r²SCAN+rVV10 it's from the path's start to the saddle.", "eV": {"r²SCAN+rVV10": 0.14, "HSE06-D3(BJ)": 0.07, "rev-vdW-DF2": 0.11, "RPBE": 0.61, "ωB97M-V": 0.11}, "agreement": "The slab's 4 methods with dispersion span 0.07 eV, or 50% of r²SCAN+rVV10's value.", "zero_point_term_to_add_eV": {"r²SCAN+rVV10": 0.0}}, {"quantity": "adsorption energy", "definition": "The energy of the path's start less that of the reactants apart. It's negative where the gas binds, before it reacts. Only places near the reacting sites were searched.", "eV": {"r²SCAN+rVV10": -0.41, "HSE06-D3(BJ)": -0.58, "rev-vdW-DF2": -0.38, "RPBE": 0.24, "ωB97M-V": -0.52}, "agreement": "The slab's 4 methods with dispersion agree on the sign, and span 0.20 eV, or 49% of r²SCAN+rVV10's value. RPBE, without dispersion, has the opposite sign to r²SCAN+rVV10.", "zero_point_term_to_add_eV": {"r²SCAN+rVV10": 0.02}}, {"quantity": "reaction energy", "definition": "The energy of the path's end less that of the reactants apart. It's negative where the step releases energy. The product is the minimum in which this path ends, and may not be the lowest.", "eV": {"r²SCAN+rVV10": -3.34, "HSE06-D3(BJ)": -3.7, "rev-vdW-DF2": -3.19, "RPBE": -1.92, "ωB97M-V": -3.6}, "agreement": "The slab's 4 methods with dispersion agree on the sign, and span 0.51 eV, or 15% of r²SCAN+rVV10's value. RPBE, without dispersion, has the same sign as r²SCAN+rVV10.", "zero_point_term_to_add_eV": {"r²SCAN+rVV10": 0.05}}], "rate_constants": {"about": "log₁₀ of rates in s⁻¹ over one saddle at one site, by harmonic transition-state theory. Each takes its method's energies, and r²SCAN+rVV10's quantum vibrations of the atoms that the zero-point terms cover, with those under 50 cm⁻¹ raised to that. The spread is that of the methods with dispersion. It isn't the whole error, since tunnelling, other paths, anharmonic motion and the other atoms' entropy are left out. None is given where a barrier is too low for the theory, or from a molecule that the method binds by under 3kT. They haven't been checked against measurements, and aren't rates of growth or etching.", "tables": [{"of": "From the gas over the saddle. It's for a free site and an ideal gas at 1 Torr, and holds while adsorbed molecules mostly desorb again. None is given where they would mostly fill the site.", "rates": [{"celsius": 1100, "log10_per_second": {"r²SCAN+rVV10": 2.3, "HSE06-D3(BJ)": 3.1, "rev-vdW-DF2": 2.3, "RPBE": -1.0, "ωB97M-V": 2.8}, "spread_in_decades": 0.8}, {"celsius": 1350, "log10_per_second": {"r²SCAN+rVV10": 2.3, "HSE06-D3(BJ)": 3.0, "rev-vdW-DF2": 2.3, "RPBE": -0.5, "ωB97M-V": 2.7}, "spread_in_decades": 0.7}, {"celsius": 1600, "log10_per_second": {"r²SCAN+rVV10": 2.3, "HSE06-D3(BJ)": 2.9, "rev-vdW-DF2": 2.3, "RPBE": -0.1, "ωB97M-V": 2.7}, "spread_in_decades": 0.6}]}, {"of": "From the path's start over the saddle. The molecule can desorb instead, so this doesn't rank gases by how readily they react.", "rates": [{"celsius": 1100, "log10_per_second": {"r²SCAN+rVV10": 11.3, "HSE06-D3(BJ)": 11.6, "rev-vdW-DF2": 11.5, "RPBE": null, "ωB97M-V": 11.5}, "spread_in_decades": 0.3}, {"celsius": 1350, "log10_per_second": {"r²SCAN+rVV10": null, "HSE06-D3(BJ)": 11.6, "rev-vdW-DF2": null, "RPBE": null, "ωB97M-V": 11.5}}, {"celsius": 1600, "log10_per_second": {"r²SCAN+rVV10": null, "HSE06-D3(BJ)": 11.7, "rev-vdW-DF2": null, "RPBE": null, "ωB97M-V": 11.6}}]}, {"of": "Backwards from the path's end over the saddle.", "rates": [{"celsius": 1100, "log10_per_second": {"r²SCAN+rVV10": 2.3, "HSE06-D3(BJ)": 1.8, "rev-vdW-DF2": 2.9, "RPBE": 4.3, "ωB97M-V": 1.9}, "spread_in_decades": 1.1}, {"celsius": 1350, "log10_per_second": {"r²SCAN+rVV10": 4.0, "HSE06-D3(BJ)": 3.6, "rev-vdW-DF2": 4.5, "RPBE": 5.7, "ωB97M-V": 3.7}, "spread_in_decades": 0.9}, {"celsius": 1600, "log10_per_second": {"r²SCAN+rVV10": 5.3, "HSE06-D3(BJ)": 5.0, "rev-vdW-DF2": 5.7, "RPBE": 6.8, "ωB97M-V": 5.0}, "spread_in_decades": 0.7}]}]}, "states": {"about": "All of these are r²SCAN+rVV10's, unless a key names another method. An atom's number is its place in the cell, and a bonded neighbour is any atom within about 1.3 times the sum of the covalent radii, which at a saddle can be a mere contact. Energies count from the surface before the step, with any arriving gas far away. An imaginary wavenumber is from DFT's curvature along a direction that the optimiser's model gave, so its size is a lower limit. Stiff vibrations are the harmonic ones above 1300 cm⁻¹, of the atoms around the reacting bonds alone. A slab's gap and edges are those of the whole thin slab at its k-points, surface states and underside included, so they aren't the material's own. Those points omit Γ, so they can overstate even the slab's gap, and serve only to compare states. Where a molecule has no bound empty level, its LUMO is a state of its box. The dipole is the whole cell's, and is positive where its positive end is on top.", "in_order": [{"state": "the surface before the step", "is": "a minimum", "stiff_vibrations_per_cm": [2124, 3048], "bonded_neighbours_Å": {"C2": "Si19 1.74, Si18 1.82, Si22 1.85", "Si19": "C2 1.74, C3 1.83, C47 1.83"}, "bader_charges_e": {"C2": -2.78, "Si19": 2.72}, "gap_eV": {"r²SCAN+rVV10": 2.13, "HSE06-D3(BJ)": 2.8}, "band_edges_from_the_vacuum_eV": {"r²SCAN+rVV10": {"highest_filled": -4.41, "lowest_empty": -2.27}, "HSE06-D3(BJ)": {"highest_filled": -4.8, "lowest_empty": -2.0}}, "dipole_e_Å": 2.28}, {"state": "the arriving gas", "is": "a molecule of SiCl₄", "lengths_Å": {"Si231–Cl232": 2.02}, "bonded_neighbours_Å": {"Si231": "Cl232 2.02, Cl233 2.02, Cl234 2.02, Cl235 2.02", "Cl232": "Si231 2.02"}, "bader_charges_e": {"Si231": 3.03, "Cl232": -0.76}, "homo_lumo_gap_eV": {"r²SCAN+rVV10": 7.08, "HSE06-D3(BJ)": 7.89}}, {"state": "the path's start", "is": "a minimum", "energy_eV": -0.41, "lengths_Å": {"Si231–C2": 4.0, "Cl232–Si19": 3.25, "Si231–Cl232": 2.04}, "stiff_vibrations_per_cm": [2128, 3058], "bonded_neighbours_Å": {"C2": "Si19 1.74, Si18 1.82, Si22 1.85", "Si19": "C2 1.74, C3 1.82, C47 1.83", "Si231": "Cl234 2.01, Cl233 2.02, Cl235 2.03, Cl232 2.04", "Cl232": "Si231 2.04"}, "bader_charges_e": {"C2": -2.78, "Si19": 2.74, "Si231": 3.03, "Cl232": -0.77, "sum over the atoms from the gas": -0.01}, "gap_eV": {"r²SCAN+rVV10": 2.3, "HSE06-D3(BJ)": 2.95}, "dipole_e_Å": 2.32}, {"state": "the saddle", "is": "a saddle", "energy_eV": -0.27, "lengths_Å": {"Si231–C2": 3.05, "Cl232–Si19": 2.74, "Si231–Cl232": 2.1}, "angles_deg": {"Cl232–Si231–C2": 74, "Si231–Cl232–Si19": 94}, "imaginary_wavenumber_per_cm": 91, "stiff_vibrations_per_cm": [2134, 3067], "bonded_neighbours_Å": {"C2": "Si19 1.75, Si18 1.83, Si22 1.86", "Si19": "C2 1.75, C3 1.83, C47 1.84", "Si231": "Cl234 2.02, Cl233 2.03, Cl235 2.06, Cl232 2.10", "Cl232": "Si231 2.10"}, "bader_charges_e": {"C2": -2.75, "Si19": 2.77, "Si231": 2.96, "Cl232": -0.76, "sum over the atoms from the gas": -0.08}, "gap_eV": {"r²SCAN+rVV10": 2.56, "HSE06-D3(BJ)": 3.21}, "dipole_e_Å": 2.06}, {"state": "the path's end", "is": "a minimum", "energy_eV": -3.34, "lengths_Å": {"Si231–C2": 1.85, "Cl232–Si19": 2.11, "Si231–Cl232": 3.45}, "stiff_vibrations_per_cm": [2207, 3073], "bonded_neighbours_Å": {"C2": "Si231 1.85, Si19 1.90, Si18 1.92, Si22 1.94", "Si19": "C3 1.84, C47 1.88, C2 1.90, Cl232 2.11", "Si231": "C2 1.85, Cl234 2.05, Cl235 2.06, Cl233 2.07", "Cl232": "Si19 2.11"}, "bader_charges_e": {"C2": -2.84, "Si19": 2.9, "Si231": 2.95, "Cl232": -0.79, "sum over the atoms from the gas": -0.17}, "gap_eV": {"r²SCAN+rVV10": 3.29, "HSE06-D3(BJ)": 3.89}, "dipole_e_Å": 1.86}]}, "structures": {"about": "Positions in Å of the reacting groups and the atoms that hold them, with the vacuum along +z. The slab is periodic in its plane, so two bonded atoms may be printed a cell apart. The minima and saddles are r²SCAN+rVV10's.", "the path's start": "C2 4.60 9.72 13.16; C3 7.69 9.73 13.12; Si18 3.11 8.88 12.52; Si19 6.09 9.19 12.43; Si22 4.61 11.48 12.57; C47 6.16 8.87 10.63; Si231 5.47 7.03 15.98; Cl232 6.06 6.41 14.13; Cl233 6.49 8.68 16.53; Cl234 3.49 7.37 16.02; Cl235 5.90 5.53 17.27", "the saddle": "C2 4.60 9.71 13.18; C3 7.69 9.73 13.10; Si18 3.11 8.88 12.52; Si19 6.09 9.15 12.45; Si22 4.60 11.48 12.58; C47 6.16 8.87 10.63; Si231 5.18 8.15 15.73; Cl232 6.01 7.02 14.17; Cl233 6.03 9.93 16.23; Cl234 3.16 8.13 15.85; Cl235 5.76 6.94 17.29", "the path's end": "C2 4.60 9.72 13.26; C3 7.71 9.75 13.10; Si18 3.06 8.86 12.51; Si19 6.16 8.91 12.56; Si22 4.61 11.53 12.55; C47 6.14 8.86 10.68; Si231 4.48 9.57 15.10; Cl232 6.20 7.03 13.52; Cl233 3.35 11.00 16.07; Cl234 3.60 7.83 15.72; Cl235 6.25 9.69 16.14"}, "run_times": ["relaxations with the learned potential PET-MAD and D3(BJ) (230 atoms): 66 s on 8 vCPUs (AMD EPYC).", "search for the step's paths with the learned potential PET-MAD and D3(BJ) (235 atoms): 3,759 s on 16 vCPUs (AMD EPYC).", "r²SCAN+rVV10 relaxation in our DFT code, with the learned potential PET-MAD choosing the steps, 2 runs (230 to 235 atoms): 123 to 206 s each on 16 vCPUs (AMD EPYC 9755, Intel Xeon).", "r²SCAN+rVV10 single point in our DFT code, with a search for lower electronic states, 5 runs (230 to 235 atoms): 170 to 395 s each on 16 vCPUs (AMD EPYC, Intel Xeon).", "r²SCAN+rVV10 relaxation of a molecule in our DFT code, with the learned potential PET-MAD choosing the steps (5 atoms): 13 s on 8 vCPUs (AMD EPYC).", "r²SCAN+rVV10 single point of a molecule in our DFT code, with a search for lower electronic states (5 atoms): 20 s on 8 vCPUs (AMD EPYC).", "r²SCAN+rVV10 search for saddles and their ends in our DFT code, with the learned potential PET-MAD choosing the steps (235 atoms): 945 s on 16 vCPUs (AMD EPYC).", "rev-vdW-DF2 single point of a molecule in our DFT code, with a search for lower electronic states (5 atoms): 12 s on 8 vCPUs (AMD EPYC).", "RPBE single point of a molecule in our DFT code, with a search for lower electronic states (5 atoms): 16 s on 8 vCPUs (Intel Xeon).", "HSE06-D3(BJ) single point of a molecule in our DFT code, with a search for lower electronic states (5 atoms): 14 s on 8 vCPUs (AMD EPYC).", "ωB97M-V single point of a molecule in our DFT code, with a search for lower electronic states (5 atoms): 73 s on 8 vCPUs (AMD EPYC).", "rev-vdW-DF2 single point in our DFT code, with a search for lower electronic states (230 atoms): 135 s on 16 vCPUs (AMD EPYC).", "RPBE single point in our DFT code, with a search for lower electronic states (230 atoms): 126 s on 16 vCPUs (Intel Xeon).", "HSE06-D3(BJ) single point in our DFT code, with a search for lower electronic states (230 atoms): 30 s on one H200.", "ωB97M-V single point in our DFT code, with a search for lower electronic states (230 atoms): 111 s on one H200.", "rev-vdW-DF2 single points on 3 structures in our DFT code, with a search for lower electronic states (235 atoms): 809 s on 16 vCPUs (AMD EPYC 9755).", "RPBE single points on 3 structures in our DFT code, with a search for lower electronic states (235 atoms): 274 s on 16 vCPUs (AMD EPYC).", "HSE06-D3(BJ) single points on 3 structures in our DFT code, with a search for lower electronic states (235 atoms): 6,310 s on 16 vCPUs (AMD EPYC 9755).", "a run of our DFT code that needed more memory (235 atoms): 3,764 s on 16 vCPUs (Intel Xeon).", "ωB97M-V single points on 3 structures in our DFT code, with a search for lower electronic states (235 atoms): 13,850 s on 32 vCPUs (AMD EPYC 9755).", "r²SCAN+rVV10 force constants by finite differences in our DFT code, 4 runs (230 to 235 atoms): 950 to 3,763 s each on 16 vCPUs (AMD EPYC, AMD EPYC 9755, Intel Xeon).", "r²SCAN+rVV10 force constants by finite differences in our DFT code (5 atoms): 76 s on 8 vCPUs (AMD EPYC)."]}